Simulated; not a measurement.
{"defect": "Cu in place of Si", "place": "2.0 Å into the Si₀.₇₅Ge₀.₂₅ from interface 1, the (001) interface of Si₀.₇₅Ge₀.₂₅ under Si", "stack": "Si₀.₇₅Ge₀.₂₅ on Si(001)", "series": ["an impurity on one Si site of Si₀.₇₅Ge₀.₂₅ (at atom Si102) in a stack of Si₀.₇₅Ge₀.₂₅ on Si(001), by its element"], "model": "The clean cell has 240 atoms and is 12.2 × 12.2 Å in the plane. It repeats 17 Å of Si₀.₇₅Ge₀.₂₅ and 16 Å of Si, with no vacuum. The cell is a coherent (001) superlattice of 17 Å of Si₀.₇₅Ge₀.₂₅ and 16 Å of Si, with Si's r²SCAN lattice constant in the plane (a = 5.444 Å). The Si₀.₇₅Ge₀.₂₅ is compressed by 0.9%. The alloy is quasi-random, with nearly its mean composition in each plane, and its band edges are those of a small cell that was chosen to match larger random ones'. It was built from the ideal lattices, and r²SCAN relaxed its atoms and, with the alloy ordered, its period.", "method": "Plane-wave PAW DFT in our DFT code, with waves that fade out about a cutoff of 510 eV and end at 561, the one k-point (¼, ¼, ¼) and 0.01 eV of Gaussian smearing. The meta-GGA r²SCAN and the screened hybrid HSE06 each relaxed all the atoms, at a fixed lattice. The learned potential PET-MAD, which knows no charge, relaxed 46 starts near this site and proposed 10 forms. Rough neutral single points, and then the relaxed states' orbitals, suggested which charges could be stable with the Fermi level between about -0.3 and 1.1 eV on HSE06's scale below. No charge past ±4 was tried, nor past ±2 in a cell that differs from the clean one only by an O atom or an added H. r²SCAN relaxed the likeliest forms, and some that were built by rule, with the charge +3, +2, +1, 0, −1, −2 or −3. In each charge that it held, it also relaxed any new form among the lowest two that another learned potential found from those forms and 32 or more distortions. That search had two rounds, whose starts and forms are counted together, repeats included. The second had more and other distortions, and handed up to twice as many forms to r²SCAN. HSE06 relaxed the lowest of them and further starts, with the charge +1, 0, −1, −2 or −3. Each charge's lowest state was then solved again, in every functional, with a free spin and a search for lower electronic states. A charge counts only if it stays at the defect. Its periodic images are removed by this study's own solution of Komsa and Pasquarello's model, with a Gaussian charge and a fitted dipole between layers of calculated permittivity, lined up at the far atoms. As a check, HSE06 relaxed each state again in a cell of twice the area, without that search. A layer's band edges are calculated apart, in the same functional on a k-mesh, and lined up by the potential at its inner atoms. They are the bulk material's, and lack a thin layer's confinement, though a monolayer's are those of the lone sheet. A crystal's have r²SCAN's shift from spin–orbit coupling, which nothing else has, and a glass's lie in the tails of its bands. No energy has vibrations or temperature.", "known_errors": "Against 10 measured levels of dangling bonds at Si and SiC under SiO₂, HSE06 was 0.58 eV off on average (28% of the gap). That failed our check, as it did no better between like cases than predicting no change. On Si its +1/0 levels were on average 0.31 eV too low (28%), and its 0/−1 levels 0.13 eV too high (12%). On SiC those of a C adatom over a second-layer C, which may not be the measured centre, were 2.01 eV too high (62%). Against 46 measured levels of main-group defects in bulk crystals, placed in the middle of such stacks' channels, HSE06 gave a value for 43, and was 0.13 eV off on average (7% of the gap). That missed our marks, but beat predicting no change between like cases. Against 24 measured levels of transition metals placed likewise, HSE06 was 0.18 eV off on average (13% of the gap). That passed our check. Against 7 measured valence offsets of heterojunctions, HSE06 was 0.12 eV off on average (23% of their size). That missed our marks, but beat predicting no change between like cases. HSE06's isotropic hyperfine couplings were a median of 22% from 9 measured ones. That missed our marks, but beat predicting no change between like cases. This stack's HSE06 barrier for holes from Si₀.₇₅Ge₀.₂₅ into Si, as a mean over its interfaces, is 0.04 eV (21%) over the median of 4 laboratories' measurements. A 4×4 k-mesh moved r²SCAN's formation energies of seven defects by up to 0.03 eV (about 1%) in a stack on Si that is 12 Å wide, and a Si vacancy's by 0.18 eV (about 5%) in one of 11 Å. The search for forms had one round unless the method says two, and it can miss a lower one, above all in a glass. After one round, a harder search put some charge over 0.1 eV lower in r²SCAN in 18 of 70 random defects, by 0.55 eV on average (19% of those formation energies) and up to 1.3. After two, a third round did so in 8 of 50 others, by 0.47 eV on average (23% of those formation energies) and up to 1.0. A state with fewer than two unpaired electrons had our DFT code's light search for lower electronic states, and its standard one lowered none of 180 such states. In 139 defects, VASP's r²SCAN levels on the same structures differed by 0.02 eV on average (0.8% of the first layer's HSE06 gap).", "notes": ["At a level outside the gap of Si₀.₇₅Ge₀.₂₅, one of the two charges would in time give its carrier to those bands. It stays at the defect here, since this thin cell's gap is wider or its own atoms hold it."], "conventions": "Edges, levels and orbitals count from each functional's own valence edge of Si₀.₇₅Ge₀.₂₅, where that layer comes nearest to the defect. A formation energy has the Fermi level there, and exchanges atoms with fcc Cu and Si. A solid element has its r²SCAN structure, a dense k-mesh, and no spin unless it's Cr, Mn, Fe, Co or Ni. A hybrid's energy for a metal is a doubtful zero, as the program often warned there of an unstable state, and its search lowered Co and Ni by 0.1 to 0.3 eV an atom. Atoms keep their numbers in the clean stack. The near atoms' places count from the defect's centre, with z across the layers. Each is at its periodic image nearest that, so a bond may cross the cell's edge. An IAO charge is an atom's charge in our DFT code's intrinsic atomic orbitals. A distortion includes any shift of whole layers against each other, which so small a cell can exaggerate.", "the_site_in_the_clean_stack_in_HSE06": {"atoms": [{"atom": "Si102", "bonds_angstrom": ["Si 2.354", "Si 2.360", "Si 2.360", "Si 2.360"], "bond_angles_degrees": [107.9, 108.9, 109.3, 110.1, 110.3, 110.4], "iao_charge": 0.0}]}, "band_edges_eV": {"HSE06": {"Si₀.₇₅Ge₀.₂₅": {"valence": 0.0, "conduction": 0.91}, "Si": {"valence": -0.26, "conduction": 0.86}}, "HISS": {"Si₀.₇₅Ge₀.₂₅": {"valence": 0.0, "conduction": 1.17}, "Si": {"valence": -0.28, "conduction": 1.12}}, "TASK": {"Si₀.₇₅Ge₀.₂₅": {"valence": 0.0, "conduction": 0.83}, "Si": {"valence": -0.25, "conduction": 0.76}}, "r²SCAN": {"Si₀.₇₅Ge₀.₂₅": {"valence": 0.0, "conduction": 0.57}, "Si": {"valence": -0.24, "conduction": 0.52}}, "G₀W₀ from HSE06, in the bulk crystal, on HSE06's scale, with no like correction to the defect's levels": {"known_error": "G₀W₀'s edges aren't shown to be better than the hybrids'. It has no vertex terms or vibrations, its gap of Si is 1.41 eV, or 26% over the 1.12 measured at room temperature, and a start from r²SCAN made seven crystals' gaps 6 to 15% narrower.", "Si₀.₇₅Ge₀.₂₅": {"valence": -0.55, "conduction": 0.62}, "Si": {"valence": -0.81, "conduction": 0.6}}}, "lowest held charges as the Fermi level rises through the gap of Si₀.₇₅Ge₀.₂₅": {"HSE06": ["0", "−1", "−2"], "HISS": ["0", "−1", "−2"], "TASK": ["0", "−1", "−2"], "r²SCAN": ["0", "−1", "−2"]}, "charge_transition_levels": [{"charges": "+1/0", "eV": {"HSE06": -0.05, "HISS": -0.01, "TASK": -0.18}, "against Si₀.₇₅Ge₀.₂₅": {"under the valence edge": ["HSE06", "HISS", "TASK"]}, "in_HSE06": {"both_charges_can_be_the_lowest": true, "mass_weighted_distortion_angstrom_root_u": 1.7, "from the edges of Si₀.₇₅Ge₀.₂₅, eV": {"over_valence": -0.05, "under_conduction": 0.96}, "from the edges of Si, eV": {"over_valence": 0.21, "under_conduction": 0.92}, "at the fixed atoms of charge +1": {"vertical_level_eV": 0.04, "relaxation_energy_eV": 0.1}, "eV in a cell of twice the area": -0.03}}, {"charges": "0/−1", "eV": {"HSE06": 0.22, "HISS": 0.35, "TASK": 0.07, "r²SCAN": 0.08}, "against Si₀.₇₅Ge₀.₂₅": {"in the gap": ["HSE06", "HISS", "TASK", "r²SCAN"]}, "in_HSE06": {"both_charges_can_be_the_lowest": true, "mass_weighted_distortion_angstrom_root_u": 1.9, "from the edges of Si₀.₇₅Ge₀.₂₅, eV": {"over_valence": 0.22, "under_conduction": 0.69}, "from the edges of Si, eV": {"over_valence": 0.48, "under_conduction": 0.65}, "at the fixed atoms of charge 0": {"vertical_level_eV": 0.31, "relaxation_energy_eV": 0.1}, "eV in a cell of twice the area": 0.21}}, {"charges": "−1/−2", "eV": {"HSE06": 0.72, "HISS": 0.86, "TASK": 0.62, "r²SCAN": 0.52}, "against Si₀.₇₅Ge₀.₂₅": {"in the gap": ["HSE06", "HISS", "TASK", "r²SCAN"]}, "in_HSE06": {"both_charges_can_be_the_lowest": true, "mass_weighted_distortion_angstrom_root_u": 1.5, "from the edges of Si₀.₇₅Ge₀.₂₅, eV": {"over_valence": 0.72, "under_conduction": 0.19}, "from the edges of Si, eV": {"over_valence": 0.98, "under_conduction": 0.14}, "at the fixed atoms of charge −1": {"vertical_level_eV": 0.82, "relaxation_energy_eV": 0.09}, "at the fixed atoms of charge −2": {"vertical_level_eV": 0.63, "relaxation_energy_eV": 0.09}, "eV in a cell of twice the area": 0.71}}, {"charges": "−2/−3", "eV": {"HSE06": 1.08, "HISS": 1.32, "TASK": 0.96}, "against Si₀.₇₅Ge₀.₂₅": {"over the conduction edge": ["HSE06", "HISS", "TASK"]}, "in_HSE06": {"both_charges_can_be_the_lowest": true, "mass_weighted_distortion_angstrom_root_u": 1.7, "from the edges of Si₀.₇₅Ge₀.₂₅, eV": {"over_valence": 1.08, "under_conduction": -0.16}, "from the edges of Si, eV": {"over_valence": 1.34, "under_conduction": -0.21}, "at the fixed atoms of charge −3": {"vertical_level_eV": 0.95, "relaxation_energy_eV": 0.13}, "eV in a cell of twice the area": 1.09}}], "U = E(q+1) + E(q−1) − 2E(q), in eV, by q": {"0": {"HSE06": 0.27, "HISS": 0.36, "TASK": 0.25}, "−1": {"HSE06": 0.5, "HISS": 0.52, "TASK": 0.55, "r²SCAN": 0.44}, "−2": {"HSE06": 0.35, "HISS": 0.45, "TASK": 0.34}}, "charge_states": [{"charge": "+1", "formation_energy_eV": {"HSE06": 2.69, "HISS": 3.04}, "in_HSE06": {"net_spin_moment_mu_B": 0, "atoms": [{"atom": "Cu241", "bonds_angstrom": {"Si117": 2.343, "Si112": 2.343, "Si97": 2.349, "Si92": 2.349}, "bond_angles_degrees": [98.4, 100.9, 114.1, 114.2, 114.8, 115.2], "iao_charge": 0.63}], "new_bonds_angstrom": {"Si92–Cu241": 2.35, "Si97–Cu241": 2.35, "Si112–Cu241": 2.34, "Si117–Cu241": 2.34}, "largest_move_of_a_host_atom_angstrom": {"within 5 Å": 0.19, "beyond": 0.08}, "localised_orbitals": [{"eV": 0.07, "spin": "both", "filling": 0.0, "share_on_the_near_atoms": 0.62, "largest_shares": {"Cu241": 0.14, "Si92": 0.11, "Si97": 0.11, "Si107": 0.04}}, {"eV": 0.1, "spin": "both", "filling": 0.0, "share_on_the_near_atoms": 0.62, "largest_shares": {"Cu241": 0.14, "Si117": 0.11, "Si112": 0.11, "Ge106": 0.04}}], "included_correction_for_periodic_images_eV": 0.03, "near_atoms_angstrom": {"Cu241": [0.0, -0.01, -0.03], "Si112": [-0.56, 1.68, 1.49], "Si117": [0.57, -1.69, 1.51], "Si92": [-1.7, -0.61, -1.53], "Si97": [1.73, 0.54, -1.52], "Si109": [-3.47, -1.21, -0.04], "Si110": [-1.21, 3.47, 0.01], "Ge106": [1.19, -3.52, -0.02], "Si107": [3.52, 1.19, -0.03], "Si122": [1.24, 2.44, 2.77], "Si82": [1.23, 2.4, -2.81], "Si130": [-2.41, 1.2, 2.82], "Si127": [2.46, -1.2, 2.78], "Si90": [-2.45, 1.18, -2.81], "Si121": [-1.21, -2.44, 2.81], "Si87": [2.44, -1.25, -2.86], "Si81": [-1.2, -2.47, -2.86]}}, "change of HSE06's formation energy in a cell of twice the area, eV": 0.0}, {"charge": "0", "formation_energy_eV": {"HSE06": 2.63, "HISS": 3.03, "r²SCAN": 2.26}, "in_HSE06": {"net_spin_moment_mu_B": 1, "atoms": [{"atom": "Cu241", "bonds_angstrom": {"Si112": 2.317, "Si117": 2.321, "Si97": 2.332, "Si92": 2.333}, "bond_angles_degrees": [100.0, 103.2, 109.9, 112.2, 115.4, 116.7], "iao_charge": 0.65}], "new_bonds_angstrom": {"Si92–Cu241": 2.33, "Si97–Cu241": 2.33, "Si112–Cu241": 2.32, "Si117–Cu241": 2.32}, "largest_move_of_a_host_atom_angstrom": {"within 5 Å": 0.18, "beyond": 0.08}, "hirshfeld_spins": {"Cu241": 0.17, "Si117": 0.14, "Si112": 0.12, "Si92": 0.06}, "hyperfine_couplings_MHz": [{"atom": "Si117", "isotope": "Si-29", "isotropic": -108.8, "principal_values": [-150.5, -89.0, -86.9]}, {"atom": "Si112", "isotope": "Si-29", "isotropic": -89.7, "principal_values": [-124.5, -73.2, -71.3]}, {"atom": "Cu241", "isotope": "Cu-63", "isotropic": -56.5, "principal_values": [-106.7, -83.8, 21.0]}, {"atom": "Si92", "isotope": "Si-29", "isotropic": -25.2, "principal_values": [-40.5, -18.5, -16.5]}], "localised_orbitals": [{"eV": 0.36, "spin": "down", "filling": 0.0, "share_on_the_near_atoms": 0.66, "largest_shares": {"Cu241": 0.15, "Si92": 0.1, "Si97": 0.09, "Si117": 0.06}}, {"eV": 0.37, "spin": "up", "filling": 0.0, "share_on_the_near_atoms": 0.64, "largest_shares": {"Cu241": 0.15, "Si97": 0.11, "Si92": 0.1, "Si117": 0.04}}, {"eV": 0.52, "spin": "down", "filling": 0.0, "share_on_the_near_atoms": 0.66, "largest_shares": {"Cu241": 0.16, "Si117": 0.1, "Si112": 0.09, "Si97": 0.06}}], "included_correction_for_periodic_images_eV": 0.0, "near_atoms_angstrom": {"Cu241": [0.0, 0.0, 0.0], "Si112": [-0.63, 1.7, 1.44], "Si117": [0.64, -1.7, 1.44], "Si97": [1.73, 0.47, -1.49], "Si92": [-1.69, -0.55, -1.51], "Si109": [-3.47, -1.18, -0.04], "Si107": [3.52, 1.16, -0.04], "Si110": [-1.24, 3.52, 0.03], "Ge106": [1.22, -3.57, 0.0], "Si82": [1.22, 2.36, -2.77], "Si122": [1.2, 2.42, 2.74], "Si121": [-1.16, -2.42, 2.77], "Si81": [-1.2, -2.43, -2.82], "Si127": [2.47, -1.22, 2.79], "Si130": [-2.43, 1.23, 2.82], "Si90": [-2.47, 1.2, -2.81], "Si87": [2.45, -1.27, -2.86]}}, "change of HSE06's formation energy in a cell of twice the area, eV": 0.03}, {"charge": "−1", "formation_energy_eV": {"HSE06": 2.85, "HISS": 3.37, "r²SCAN": 2.34}, "in_HSE06": {"net_spin_moment_mu_B": 0, "atoms": [{"atom": "Cu241", "bonds_angstrom": {"Si117": 2.289, "Si112": 2.294, "Si92": 2.296, "Si97": 2.298}, "bond_angles_degrees": [103.6, 104.5, 104.7, 107.8, 118.4, 118.5], "iao_charge": 0.67}], "new_bonds_angstrom": {"Si92–Cu241": 2.3, "Si97–Cu241": 2.3, "Si112–Cu241": 2.29, "Si117–Cu241": 2.29}, "largest_move_of_a_host_atom_angstrom": {"within 5 Å": 0.19, "beyond": 0.06}, "localised_orbitals": [{"eV": 0.84, "spin": "both", "filling": 0.0, "share_on_the_near_atoms": 0.66, "largest_shares": {"Cu241": 0.17, "Si97": 0.08, "Si92": 0.07, "Si117": 0.07}}], "included_correction_for_periodic_images_eV": 0.05, "near_atoms_angstrom": {"Cu241": [-0.01, -0.01, -0.01], "Si112": [-0.69, 1.67, 1.39], "Si117": [0.72, -1.66, 1.39], "Si97": [1.77, 0.39, -1.41], "Si92": [-1.73, -0.47, -1.45], "Si109": [-3.52, -1.17, -0.06], "Si107": [3.57, 1.15, -0.05], "Si82": [1.22, 2.29, -2.71], "Si110": [-1.26, 3.54, 0.04], "Si122": [1.16, 2.38, 2.69], "Si121": [-1.11, -2.38, 2.72], "Ge106": [1.23, -3.59, 0.01], "Si81": [-1.21, -2.37, -2.77], "Si130": [-2.44, 1.25, 2.82], "Si127": [2.5, -1.24, 2.79], "Si90": [-2.51, 1.21, -2.82], "Si87": [2.47, -1.28, -2.86]}}, "change of HSE06's formation energy in a cell of twice the area, eV": 0.01, "higher_forms_without_the_electronic_search": {"r²SCAN": [{"eV_higher": 1.31, "net_spin_moment_mu_B": 0, "new_bonds_angstrom": {"Si92–Ge99": 2.63, "Si97–Cu241": 2.36, "Si109–Cu241": 2.34, "Si112–Cu241": 2.29, "Si117–Cu241": 2.28}, "broken_bonds_angstrom": {"Ge99–Si109": 3.61}}, {"eV_higher": 1.35, "net_spin_moment_mu_B": 0, "new_bonds_angstrom": {"Si92–Cu241": 2.37, "Si95–Si97": 2.54, "Si107–Cu241": 2.37, "Si112–Cu241": 2.29, "Si117–Cu241": 2.28}, "broken_bonds_angstrom": {"Si95–Si107": 3.62}}]}}, {"charge": "−2", "formation_energy_eV": {"HSE06": 3.57, "HISS": 4.23, "r²SCAN": 2.86}, "in_HSE06": {"net_spin_moment_mu_B": 1, "atoms": [{"atom": "Cu241", "bonds_angstrom": {"Si117": 2.272, "Si112": 2.277, "Si92": 2.277, "Si97": 2.279}, "bond_angles_degrees": [105.6, 106.1, 106.3, 109.5, 114.7, 115.0], "iao_charge": 0.67}], "new_bonds_angstrom": {"Si92–Cu241": 2.28, "Si97–Cu241": 2.28, "Si112–Cu241": 2.28, "Si117–Cu241": 2.27}, "largest_move_of_a_host_atom_angstrom": {"within 5 Å": 0.13, "beyond": 0.04}, "hirshfeld_spins": {"Cu241": 0.2, "Si97": 0.1, "Si117": 0.09, "Si92": 0.08}, "hyperfine_couplings_MHz": [{"atom": "Si117", "isotope": "Si-29", "isotropic": -107.4, "principal_values": [-131.1, -96.7, -94.3]}, {"atom": "Si97", "isotope": "Si-29", "isotropic": -101.3, "principal_values": [-127.3, -89.5, -87.1]}, {"atom": "Si92", "isotope": "Si-29", "isotropic": -70.2, "principal_values": [-88.7, -62.1, -59.9]}, {"atom": "Si112", "isotope": "Si-29", "isotropic": -68.1, "principal_values": [-84.9, -60.8, -58.5]}], "localised_orbitals": [{"eV": 0.41, "spin": "up", "filling": 1.0, "share_on_the_near_atoms": 0.63, "largest_shares": {"Cu241": 0.14, "Si117": 0.08, "Si92": 0.07, "Si112": 0.07}}, {"eV": 0.42, "spin": "down", "filling": 1.0, "share_on_the_near_atoms": 0.61, "largest_shares": {"Cu241": 0.14, "Si112": 0.09, "Si92": 0.07, "Si97": 0.07}}, {"eV": 0.53, "spin": "down", "filling": 1.0, "share_on_the_near_atoms": 0.65, "largest_shares": {"Cu241": 0.15, "Si117": 0.09, "Si92": 0.08, "Si112": 0.07}}, {"eV": 0.62, "spin": "up", "filling": 1.0, "share_on_the_near_atoms": 0.63, "largest_shares": {"Cu241": 0.15, "Si97": 0.08, "Si92": 0.07, "Si117": 0.07}}], "included_correction_for_periodic_images_eV": 0.19, "near_atoms_angstrom": {"Cu241": [0.0, 0.0, -0.02], "Si117": [0.66, -1.68, 1.35], "Si112": [-0.63, 1.7, 1.35], "Si97": [1.78, 0.45, -1.37], "Si92": [-1.73, -0.54, -1.41], "Si109": [-3.55, -1.19, -0.07], "Si110": [-1.24, 3.56, 0.05], "Si82": [1.25, 2.31, -2.71], "Si107": [3.6, 1.17, -0.06], "Si121": [-1.12, -2.41, 2.72], "Si122": [1.17, 2.41, 2.69], "Ge106": [1.21, -3.61, 0.02], "Si81": [-1.23, -2.39, -2.77], "Si130": [-2.4, 1.25, 2.78], "Si127": [2.46, -1.24, 2.75], "Si90": [-2.48, 1.17, -2.78], "Si87": [2.46, -1.24, -2.82]}}, "change of HSE06's formation energy in a cell of twice the area, eV": 0.0}, {"charge": "−3", "formation_energy_eV": {"HSE06": 4.65, "HISS": 5.55}, "in_HSE06": {"net_spin_moment_mu_B": 0, "atoms": [{"atom": "Cu241", "bonds_angstrom": {"Si117": 2.245, "Si97": 2.251, "Si112": 2.251, "Si92": 2.252}, "bond_angles_degrees": [107.4, 108.8, 108.9, 110.1, 110.8, 110.9], "iao_charge": 0.65}], "new_bonds_angstrom": {"Si92–Cu241": 2.25, "Si97–Cu241": 2.25, "Si112–Cu241": 2.25, "Si117–Cu241": 2.24}, "largest_move_of_a_host_atom_angstrom": {"within 5 Å": 0.12, "beyond": 0.04}, "localised_orbitals": [{"eV": 0.77, "spin": "both", "filling": 1.0, "share_on_the_near_atoms": 0.65, "largest_shares": {"Cu241": 0.16, "Si112": 0.1, "Si97": 0.07, "Si92": 0.07}}, {"eV": 0.88, "spin": "both", "filling": 1.0, "share_on_the_near_atoms": 0.66, "largest_shares": {"Cu241": 0.16, "Si92": 0.1, "Si117": 0.07, "Si97": 0.07}}, {"eV": 0.94, "spin": "both", "filling": 1.0, "share_on_the_near_atoms": 0.66, "largest_shares": {"Cu241": 0.16, "Si117": 0.1, "Si97": 0.07, "Si112": 0.07}}], "included_correction_for_periodic_images_eV": 0.42, "near_atoms_angstrom": {"Cu241": [0.0, 0.0, -0.03], "Si112": [-0.57, 1.72, 1.3], "Si117": [0.58, -1.71, 1.31], "Si92": [-1.72, -0.6, -1.34], "Si97": [1.76, 0.53, -1.32], "Si109": [-3.58, -1.21, -0.08], "Si110": [-1.22, 3.59, 0.06], "Si82": [1.28, 2.33, -2.72], "Si122": [1.18, 2.43, 2.69], "Si130": [-2.35, 1.25, 2.73], "Si107": [3.63, 1.19, -0.07], "Si127": [2.4, -1.25, 2.71], "Ge106": [1.2, -3.64, 0.03], "Si121": [-1.13, -2.44, 2.73], "Si90": [-2.45, 1.13, -2.73], "Si81": [-1.25, -2.4, -2.77], "Si87": [2.43, -1.19, -2.78]}}, "change of HSE06's formation energy in a cell of twice the area, eV": 0.01}], "charges_tried_and_not_held": {"r²SCAN": {"+3": "a hole lay in the stack's own filled states, wholly or in part", "+2": "a hole lay in the stack's own filled states, wholly or in part", "+1": "a hole lay in the stack's own filled states, wholly or in part", "−3": "an electron lay in the stack's own empty states, wholly or in part"}}, "agreement_of_the_functionals": {"formation_energies_of_one_sign": "5 of 5"}, "run_times": ["r²SCAN relaxation in our DFT code (240 atoms): 38 s on 16 vCPUs (AMD EPYC).", "search of the defect's forms with the learned potential PET-MAD, 2 runs (240 atoms): 127 to 209 s each on 16 vCPUs (AMD EPYC, Intel Xeon).", "r²SCAN single point with a search for lower states in our DFT code (240 atoms): 121 s on 16 vCPUs (AMD EPYC).", "r²SCAN rough single points on the proposed forms in our DFT code, 4 runs (240 atoms): 41 to 192 s each on 16 vCPUs (AMD EPYC 9755, Intel Xeon Platinum 8488C).", "r²SCAN relaxation in our DFT code, 31 runs (240 atoms): 10 to 26 s each on one H100.", "relaxations with a learned potential, and not DFT, 8 runs (240 atoms): 3 to 10 s each on one shared H100.", "r²SCAN single point with a search for lower states in our DFT code, 6 runs (240 atoms): 15 to 69 s each on one H100.", "HSE06 relaxation in our DFT code, 2 runs (240 to 480 atoms): 15 to 34 s each on one H200.", "HSE06 single point with a search for lower states in our DFT code (240 atoms): 36 s on one H200.", "HSE06 relaxation in our DFT code, 10 runs (240 to 480 atoms): 18 to 157 s each on one H100.", "HSE06 single point with a search for lower states in our DFT code, 10 runs (240 atoms): 50 to 193 s each on one H100.", "HISS single point with a search for lower states in our DFT code, 5 runs (240 atoms): 77 to 134 s each on one H100.", "HISS single point with a search for lower states in our DFT code (240 atoms): 59 s on one H200.", "TASK single point with a search for lower states in our DFT code, 5 runs (240 atoms): 14 to 24 s each on one H100.", "TASK single point with a search for lower states in our DFT code (240 atoms): 140 s on 16 vCPUs (AMD EPYC)."]}